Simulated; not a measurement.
{"material": "amorphous Hf₅₁La₂₉Sc₂₀ oxynitride with 50% N", "nominal_atomic_percent": {"Hf": 21.21, "La": 12.06, "N": 29.2, "O": 29.2, "Sc": 8.32}, "how_its_cells_were_made": "The learned potential PET-MAD-S 1.6 cooled 6 melts of about 99 atoms (starting temperature 4200 to 4500 K) at 93 to 99 K/ps, with its pressure corrected to DFT's, to 45% of their starting temperature, and then to 300 K in a few ps. VASP, in r²SCAN+rVV10 without spin, then relaxed each glass's atoms and volume at 0 K. Springs kept the hot anions from pairing. So fast a quench leaves more disorder than a real glass has, and the composition may really crystallise or unmix.", "cell": "Number 2 of 6. One cell's values scatter about the glass's.", "atoms_in_the_cell": {"Hf": 22, "La": 12, "N": 30, "O": 29, "Sc": 8}, "structure": {"method": "A learned potential's quench, last relaxed in r²SCAN+rVV10 by our DFT code.", "cubic_cell_side_angstrom": 11.354, "positions_angstrom": {"Hf": [[9.26, 7.4, 10.59], [4.03, 0.2, 6.01], [4.11, 5.81, 5.91], [6.01, 1.59, 10.91], [10.94, 10.19, 8.63], [3.43, 3.0, 4.33], [10.31, 8.58, 6.07], [5.52, 9.11, 10.82], [0.24, 4.88, 10.6], [6.4, 0.01, 8.0], [0.42, 3.1, 2.17], [2.99, 0.22, 8.95], [9.42, 1.09, 2.07], [4.93, 11.25, 2.02], [10.92, 10.53, 0.38], [2.0, 8.96, 6.13], [0.86, 6.61, 7.97], [0.28, 1.71, 10.12], [3.31, 3.05, 0.65], [9.45, 3.42, 4.47], [2.61, 9.76, 0.53], [8.96, 3.13, 11.16]], "La": [[6.59, 5.22, 10.25], [9.45, 5.1, 7.96], [7.68, 6.53, 4.39], [0.61, 2.4, 6.52], [6.22, 7.87, 7.87], [1.49, 11.07, 3.44], [6.3, 3.2, 6.61], [4.33, 6.84, 2.2], [3.11, 3.8, 8.45], [8.02, 11.1, 5.03], [0.68, 5.68, 4.81], [6.63, 3.35, 2.71]], "N": [[2.61, 7.61, 0.51], [0.19, 3.35, 4.26], [0.73, 9.37, 1.67], [8.96, 5.27, 11.09], [6.44, 11.18, 0.57], [9.84, 1.03, 11.24], [2.49, 6.98, 6.47], [2.93, 0.04, 1.7], [1.92, 5.49, 9.49], [4.67, 9.23, 1.42], [0.02, 1.08, 2.25], [5.88, 10.27, 6.24], [10.83, 6.57, 9.56], [9.9, 9.48, 10.27], [0.53, 8.72, 7.6], [2.57, 10.68, 7.23], [7.48, 1.08, 9.55], [10.43, 6.62, 6.43], [8.42, 1.75, 3.79], [9.18, 10.35, 2.03], [6.64, 9.76, 9.19], [5.02, 5.1, 7.55], [1.06, 10.98, 10.31], [4.64, 1.07, 7.82], [9.6, 3.29, 1.78], [6.96, 3.19, 0.23], [10.46, 3.37, 9.57], [0.43, 9.05, 4.72], [1.33, 3.02, 0.03], [5.18, 7.29, 9.98]], "O": [[9.98, 7.45, 1.46], [0.26, 5.24, 1.3], [9.43, 10.03, 7.18], [2.84, 4.02, 5.92], [6.23, 10.63, 3.46], [4.69, 4.7, 4.14], [3.47, 9.89, 4.74], [4.11, 4.89, 0.34], [7.64, 3.68, 8.52], [4.91, 2.01, 1.6], [3.81, 10.2, 10.21], [9.77, 5.46, 3.81], [2.23, 6.66, 3.15], [5.02, 1.88, 4.84], [7.47, 8.55, 0.18], [10.71, 0.86, 8.26], [7.59, 4.28, 5.04], [8.0, 6.86, 9.02], [4.1, 2.19, 10.32], [2.53, 3.23, 2.55], [8.91, 8.71, 4.51], [6.35, 7.98, 3.17], [5.45, 7.3, 5.56], [2.46, 1.34, 5.09], [7.35, 5.48, 2.34], [7.66, 1.15, 6.85], [1.8, 1.88, 8.64], [0.66, 4.65, 7.21], [9.67, 2.99, 6.45]], "Sc": [[8.07, 10.67, 10.57], [8.93, 1.92, 8.25], [7.23, 9.39, 1.98], [9.4, 5.47, 1.77], [1.04, 7.21, 1.63], [10.3, 8.89, 2.9], [5.33, 9.12, 4.61], [3.39, 6.45, 10.49]]}}, "density": {"method": "The volume that VASP's r²SCAN+rVV10 gave after the learned potential's quench.", "known_error": "It was 4% from the measured density (root mean square) in 45 oxide glasses and dense films.", "g_per_cm3": 7.76}, "thermal_conductivity": {"method": "Calculated by the harmonic theory of Allen and Feldman, in r²SCAN+rVV10 without spin, by our plane-wave PAW DFT code. That relaxed the cell's atoms again at its volume, to 0.003 eV/Å, and found its force constants by perturbation theory, at 500 eV and Γ. They were interpolated to 4×4×4 wavevectors, with the long-ranged forces of the Born charges. A mode's diffusivity sums its couplings to the others by the heat flux, and we gave that sum's delta function a Gaussian's standard deviation of 1 meV, which is four spacings of the lower half of the modes. The modes have Bose–Einstein statistics, and the structure is frozen at every temperature. Anharmonicity, the long free paths of sound waves, any electrons' heat and a film's interfaces are left out.", "known_error": "It usually reads low, and it failed its check on films. For about 55 bulk oxide glasses at room temperature, it gave a median 0.8 of the measured value, and 0.65 to 1.1 for eight in ten. About a quarter of those were measured as diffusivities, which we multiplied by our own heat capacities. For 19 oxide and nitride films the median was 0.8 too, but that range was 0.5 to 1.6, and it predicted the changes between one laboratory's films no better than assuming none. In–Zn and In–Ga–Zn oxides read 0.45 to 0.75, and no oxide of Hf or Zr could be checked. Other temperatures are nearly unchecked, and the cold values can be much lower still, as Si₃N₄'s was at 100 K.", "at_300_k_w_per_m_k": 0.716, "along_x_y_and_z_at_300_k_w_per_m_k": [0.705, 0.73, 0.714], "by_temperature_w_per_m_k": {"100 K": 0.374, "150 K": 0.503, "200 K": 0.6, "250 K": 0.668, "300 K": 0.716, "400 K": 0.775, "500 K": 0.807, "600 K": 0.826}}, "dielectric_response": {"method": "Perturbation theory in r²SCAN+rVV10 by our DFT code, on a shifted 2×2×2 mesh, with the ions' part from the harmonic modes at Γ. One soft mode can dominate that part in a cell.", "known_error": "These weren't themselves checked against measurements. In 356 oxide cells both constants were a median 2% above those of a method in VASP, whose static constant erred by about 25% against measured oxides. That one was 1.6 to 1.8 times too high for five of nine films with much La or Zr, and only 0.4 to 0.6 of the four highest measured constants, those of Nb₂O₅, SrTa₂O₆, LaLuO₃ and a bismuth borate.", "electronic_dielectric_constant": 5.81, "static_dielectric_constant": 25.6, "mean_born_charges_e": {"Hf": 4.47, "La": 4.25, "N": -3.3, "O": -2.74, "Sc": 3.64}}, "run_times": ["r²SCAN+rVV10 relaxation, perturbation theory with a field and Allen–Feldman sums in our DFT code (101 atoms): 876 s on 16 vCPUs (AMD EPYC)."]}